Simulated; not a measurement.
{"material": "amorphous SiO₂", "defect": "interstitial C", "method": "These results are calculated by density functional theory, in the hybrid HSE06 unless a key names another functional. The film is modelled by 6 periodic cells, with no surface, which were chosen from 12 for a low energy, a wide gap and few dangling bonds. First the learned potential PET-MAD-S 1.6 quenched them from the melt at about 80 K/ps, with springs to keep hot anions from pairing. r²SCAN then aged each by keeping whichever of over 100 local disturbances lowered it, and r²SCAN+rVV10 relaxed it to zero stress. Plain r²SCAN then relaxed its atoms once more. Each site is a random hollow of a cell. The film only relaxes about the defect, and isn't melted or annealed with it, so an impurity that was there during growth may be bonded otherwise. The search can move the defect by a bond or more, and to another place at each charge. Our plane-wave PAW DFT code relaxed each charge at fixed volume and spin, first in r²SCAN (500 eV) from distorted starts and from the neighbouring charges' structures, and then in HSE06 (450 eV) from the best of those, at the k-point (¼, ¼, ¼), with Γ too for the band edges. Spin–orbit coupling and zero-point motion are left out. Charged cells have Kumagai and Oba's correction, and vertical levels that of Gake et al., both in our own code, with the film's dielectric constants from perturbation theory in r²SCAN, at Γ in one to three of its cells.", "known_error": "In our tests, mostly on vacancies, H and main-group guests in oxides and nitrides, a site's thermodynamic level in HSE06 moved by 0.05 eV in VASP at the same structures (root mean square), by 0.2 in a cell four times as large, and by 0.2 with 60% more starts, which moved a mean of six sites by 0.1. Most hardly moved, and a few by 1 eV or more. Those starts moved HSE06's vertical levels by 0.4 eV, and formation energies in both HSE06 and r²SCAN by 0.2, apart from two sites in Si₃N₄. Where we compared them, HSE06's gaps of such cells lay from about 1.5 eV under measured ones (SiO₂ and AlN) to about 1 over (Nb₂O₅), so whether a level near an edge is in a real film's gap isn't settled.", "check_against_measurements": "In HSE06, eleven vertical levels in amorphous oxides were 0.9 eV from measured absorption, photoemission and detrapping energies (root mean square), which misses our bar of 0.6, though an absorption also has the attraction that these leave out. The error in a change was 1.2 eV, against 2.1 for predicting none. HSE06's thermodynamic levels in two silicate glasses failed against redox potentials in melts: under 80% of pairs were in order, and changes were worse than predicting none. A melt compensates each charge and these cells don't, and the errors follow the defect's charge, by about 1 eV for each unit.", "warnings": ["Some of these results are doubtful; see the notes after them."], "definitions": "A level is the Fermi level at which two relaxed charges are equal in energy, whatever barrier lies between them. A vertical level keeps the atoms of its first charge, and has no attraction between electron and hole. Each method's edges are its own highest filled and lowest empty levels of the same cell with nothing added. They can be tail states, and they and the film's own traps can lie on the miscoordinated atoms that a fast quench leaves. U is the level at which a charge gains an electron less that at which it loses one. It is given only at sites where every carrier is on or beside the defect, and the spin on the C changes in both steps with no bond between anions made or broken, so its mean needn't be the difference of the mean levels. A carrier counts as spread if under about half of it lies in a sphere of 15 atoms' volume. So small a cell can't hold a shallow, hydrogen-like state. A state with no unpaired electron is spin-restricted. Each method has its own state of each charge, which is the lowest that it found, except that one with a spread carrier has to be 0.7 eV lower to count, and one with a carrier trapped elsewhere 0.5 eV. Charges that weren't tried can be lower, as the film itself can trap further carriers. A bond is any contact within 0.45 Å of the covalent radii's sum that no third atom bridges at over 80°. Formation energies have the Fermi level at the method's own valence edge, and exchange atoms with graphite. They leave out what the glass itself gained, where undoing the defect shows a gain. If the C held all the change, its formal valence would be the charge. An atom's spin or share is that in its Voronoi cell.", "charges_tried": ["+2", "+1", "0", "−1", "−2"], "charges_left_out_as_too_large_for_the_cell": ["+4", "+3", "−3", "−4"], "site": "2 of 6", "place_angstrom": [11.49, 0.94, 10.32], "the_host_cells_atoms_by_number_of_bonds_in_r2scan": {"O": {"2": 72}, "Si": {"4": 36}}, "structure_before_relaxing_made_from_the_r2scan_host": {"lattice_angstrom": [[11.727, 0.015, -0.007], [0.015, 11.403, 0.171], [-0.007, 0.171, 11.573]], "positions_angstrom": {"O1": [3.82, 2.45, 1.67], "O2": [4.86, 1.62, 11.24], "O3": [5.85, 9.45, 1.54], "O4": [7.17, 10.68, 3.38], "O5": [0.85, 3.22, 7.81], "O6": [8.36, 8.76, 2.03], "O7": [6.43, 3.31, 5.99], "O8": [9.11, 4.17, 11.43], "O9": [11.18, 3.27, 10.03], "O10": [3.22, 9.47, 1.35], "O11": [8.32, 3.77, 4.19], "O12": [1.16, 5.36, 11.24], "O13": [7.91, 1.78, 7.53], "O14": [8.79, 6.46, 0.84], "O15": [11.63, 5.28, 2.88], "O16": [5.78, 6.83, 11.23], "O17": [3.09, 5.37, 9.44], "O18": [7.32, 2.04, 10.7], "O19": [3.64, 5.29, 0.4], "O20": [8.17, 5.28, 6.36], "O21": [9.35, 11.15, 6.89], "O22": [2.46, 0.52, 0.26], "O23": [4.16, 6.84, 4.23], "O24": [1.59, 3.27, 2.78], "O25": [9.71, 1.6, 11.51], "O26": [4.35, 0.02, 2.32], "O27": [10.11, 4.2, 7.78], "O28": [1.82, 3.36, 5.32], "O29": [9.74, 2.1, 5.67], "O30": [3.39, 2.97, 7.4], "O31": [10.5, 1.63, 8.13], "O32": [2.71, 7.66, 7.98], "O33": [7.91, 6.12, 9.99], "O34": [2.26, 5.29, 6.94], "O35": [10.15, 9.5, 11.03], "O36": [11.37, 3.28, 1.02], "O37": [10.45, 6.17, 10.46], "O38": [9.48, 6.71, 3.33], "O39": [6.07, 1.78, 3.05], "O40": [0.41, 8.67, 6.94], "O41": [2.91, 10.07, 10.35], "O42": [8.49, 11.21, 10.05], "O43": [2.39, 10.21, 7.74], "O44": [5.48, 5.63, 2.1], "O45": [10.49, 5.0, 5.21], "O46": [3.56, 0.79, 8.89], "O47": [9.61, 8.83, 5.98], "O48": [8.69, 1.38, 3.32], "O49": [3.83, 4.37, 3.79], "O50": [10.86, 8.05, 1.54], "O51": [5.88, 4.16, 11.47], "O52": [2.65, 8.63, 5.55], "O53": [0.72, 6.24, 8.84], "O54": [0.58, 7.9, 10.9], "O55": [0.8, 9.96, 0.5], "O56": [4.88, 9.89, 8.46], "O57": [7.2, 9.56, 7.13], "O58": [11.51, 7.32, 4.8], "O59": [6.25, 5.4, 4.52], "O60": [7.83, 11.16, 0.94], "O61": [7.63, 8.71, 10.56], "O62": [7.03, 0.81, 5.27], "O63": [10.34, 6.71, 7.13], "O64": [10.8, 2.86, 3.47], "O65": [5.33, 1.24, 7.14], "O66": [3.54, 1.84, 4.09], "O67": [5.32, 2.93, 9.14], "O68": [4.46, 9.29, 3.81], "O69": [5.12, 8.33, 6.26], "O70": [9.31, 9.15, 8.58], "O71": [6.15, 7.63, 8.66], "O72": [2.7, 3.19, 10.94], "Si73": [8.33, 0.85, 11.11], "Si74": [0.28, 6.41, 10.38], "Si75": [0.06, 3.68, 2.53], "Si76": [5.88, 2.74, 10.65], "Si77": [4.47, 9.85, 2.3], "Si78": [10.8, 6.07, 4.03], "Si79": [5.82, 8.86, 7.63], "Si80": [11.47, 8.79, 0.22], "Si81": [9.37, 1.3, 7.03], "Si82": [6.67, 1.8, 6.49], "Si83": [3.46, 10.57, 8.91], "Si84": [10.33, 3.1, 11.4], "Si85": [8.88, 9.63, 10.06], "Si86": [6.84, 7.34, 10.1], "Si87": [11.11, 3.1, 8.43], "Si88": [3.4, 1.83, 0.23], "Si89": [8.82, 9.66, 7.13], "Si90": [2.02, 8.8, 7.04], "Si91": [7.33, 9.98, 1.93], "Si92": [4.92, 5.55, 3.63], "Si93": [2.36, 10.31, 0.25], "Si94": [4.12, 8.26, 4.99], "Si95": [10.93, 7.91, 6.2], "Si96": [4.49, 1.52, 2.82], "Si97": [7.23, 0.81, 3.68], "Si98": [7.3, 4.45, 5.26], "Si99": [9.41, 2.56, 4.17], "Si100": [9.04, 5.75, 11.09], "Si101": [2.69, 3.24, 3.97], "Si102": [2.24, 6.15, 8.3], "Si103": [2.64, 4.81, 10.9], "Si104": [4.38, 2.0, 8.19], "Si105": [9.36, 7.51, 1.93], "Si106": [5.25, 5.38, 0.51], "Si107": [9.77, 5.28, 6.65], "Si108": [2.07, 3.68, 6.87], "C109": [11.49, 0.94, 10.32]}}, "gap_in_hse06_ev": 7.51, "gap_in_r2scan_ev": 6.36, "levels": [{"charges": "+2/+1", "above_valence_edge_in_hse06_ev": 2.39, "below_conduction_edge_in_hse06_ev": 5.12, "above_valence_edge_in_r2scan_ev": 1.37}, {"charges": "+1/0", "above_valence_edge_in_hse06_ev": 2.37, "below_conduction_edge_in_hse06_ev": 5.15, "above_valence_edge_in_r2scan_ev": 1.58}, {"charges": "0/−1", "above_valence_edge_in_hse06_ev": 6.26, "below_conduction_edge_in_hse06_ev": 1.25, "above_valence_edge_in_r2scan_ev": 5.26}, {"charges": "−1/−2", "above_valence_edge_in_hse06_ev": 6.6, "below_conduction_edge_in_hse06_ev": 0.91, "above_valence_edge_in_r2scan_ev": 5.78}, {"charges": "+2/0", "above_valence_edge_in_hse06_ev": 2.38, "below_conduction_edge_in_hse06_ev": 5.13, "above_valence_edge_in_r2scan_ev": 1.47}], "vertical_levels": [{"from_charge": "+2", "to_charge": "+1", "above_valence_edge_in_hse06_ev": 5.08, "below_conduction_edge_in_hse06_ev": 2.43}, {"from_charge": "+1", "to_charge": "+2", "above_valence_edge_in_hse06_ev": -1.26, "below_conduction_edge_in_hse06_ev": 8.77, "notes_on_hse06": ["Here it lies within the valence band."]}, {"from_charge": "+1", "to_charge": "0", "above_valence_edge_in_hse06_ev": 3.64, "below_conduction_edge_in_hse06_ev": 3.87}, {"from_charge": "0", "to_charge": "+1", "above_valence_edge_in_hse06_ev": 1.21, "below_conduction_edge_in_hse06_ev": 6.3}, {"from_charge": "0", "to_charge": "−1", "above_valence_edge_in_hse06_ev": 7.5, "below_conduction_edge_in_hse06_ev": 0.01}, {"from_charge": "−1", "to_charge": "0", "above_valence_edge_in_hse06_ev": 4.98, "below_conduction_edge_in_hse06_ev": 2.53}, {"from_charge": "−2", "to_charge": "−1", "above_valence_edge_in_hse06_ev": 5.16, "below_conduction_edge_in_hse06_ev": 2.36}], "u_by_charge_in_hse06_ev": {"+1": -0.03, "0": 3.89, "−1": 0.34}, "states_in_hse06": [{"charge": "+2", "unpaired_electrons": 0, "carriers": "on or beside the defect", "lowest_of_the_charges_tried_at_fermi_levels": "below 2.38 eV", "formation_energy_in_r2scan_ev": 1.23, "correction_included_in_hse06_ev": 1.73, "bonds_of_the_added_C": "O at 1.11, Si at 2.00 Å", "unpaired_electrons_tried_in_either_method": [0, 2], "starts": {"HSE06": 1, "r²SCAN": 20}, "largest_force_ev_per_angstrom": 0.02, "relaxed_positions_of_atoms_that_moved_over_0.15_angstrom": {"O3": [5.6, 9.19, 1.8], "O5": [1.0, 3.2, 7.85], "O6": [8.2, 8.67, 2.05], "O9": [11.18, 3.1, 9.97], "O10": [3.02, 9.53, 1.38], "O12": [1.3, 5.65, 11.32], "O13": [8.09, 1.89, 7.39], "O15": [11.73, 5.39, 2.91], "O25": [10.59, 1.03, 12.35], "O29": [9.91, 1.99, 5.46], "O30": [3.53, 2.94, 7.33], "O31": [10.65, 1.56, 7.95], "O32": [2.63, 7.68, 8.13], "O35": [9.96, 9.81, 11.06], "O36": [11.57, 3.6, 0.92], "O37": [10.61, 5.63, 10.65], "O42": [8.14, 11.15, 9.91], "O50": [10.74, 8.21, 1.49], "O52": [2.53, 8.42, 5.65], "O54": [0.05, 7.97, 10.67], "O55": [0.71, 10.0, 0.33], "O60": [7.35, 10.91, 0.85], "O64": [10.69, 2.97, 3.19], "O65": [5.51, 1.19, 7.23], "O68": [4.09, 9.44, 3.94], "O72": [2.62, 3.3, 11.02], "Si73": [7.8, 0.57, 11.06], "Si77": [4.23, 9.83, 2.4], "Si80": [11.27, 8.93, 0.14], "Si81": [9.49, 1.28, 6.85], "Si84": [10.7, 3.97, 11.19], "Si87": [11.22, 3.02, 8.32], "Si91": [7.07, 9.8, 2.04], "C109": [9.62, 0.91, 11.83]}}, {"charge": "+1", "unpaired_electrons": 1, "carriers": "on or beside the defect", "formation_energy_in_r2scan_ev": 2.6, "correction_included_in_hse06_ev": 0.5, "bonds_of_the_added_C": "O at 1.16, Si at 2.04, Si at 2.05 Å", "atoms_with_most_spin": [{"atom": "O25", "spin": 0.43, "from_the_added_atom_angstrom": 1.2, "bonds": "C at 1.16 Å"}, {"atom": "C109", "spin": 0.21}, {"atom": "Si84", "spin": 0.11, "from_the_added_atom_angstrom": 2.0, "bonds": "O at 1.58, O at 1.58, O at 1.60, C at 2.04 Å"}, {"atom": "Si73", "spin": 0.11, "from_the_added_atom_angstrom": 2.0, "bonds": "O at 1.58, O at 1.58, O at 1.60, C at 2.05 Å"}], "other_minima": [{"uncorrected_energy_over_this_in_hse06_ev": 0.31, "unpaired_electrons": 1}], "unpaired_electrons_tried_in_either_method": [1], "starts": {"HSE06": 2, "r²SCAN": 20}, "largest_force_ev_per_angstrom": 0.035, "relaxed_positions_of_atoms_that_moved_over_0.15_angstrom": {"O3": [5.76, 9.29, 1.69], "O25": [10.5, 0.74, 12.47], "O29": [9.84, 2.03, 5.57], "O36": [11.49, 3.46, 0.99], "O60": [7.57, 11.05, 0.91], "O64": [10.74, 2.93, 3.33], "O68": [4.29, 9.36, 3.88], "Si73": [8.05, 0.7, 11.09], "Si84": [10.46, 3.31, 11.4], "Si91": [7.22, 9.89, 2.01], "C109": [9.83, 1.42, 11.8]}}, {"charge": "0", "unpaired_electrons": 0, "carriers": "on or beside the defect", "lowest_of_the_charges_tried_at_fermi_levels": "above 2.38 eV and below 6.26 eV", "formation_energy_in_r2scan_ev": 4.18, "bonds_of_the_added_C": "O at 1.22, Si at 1.92, Si at 1.92 Å", "unpaired_electrons_tried_in_either_method": [0, 2], "starts": {"HSE06": 1, "r²SCAN": 24}, "largest_force_ev_per_angstrom": 0.036, "relaxed_positions_of_atoms_that_moved_over_0.15_angstrom": {"O3": [5.77, 9.27, 1.73], "O15": [11.75, 5.34, 2.96], "O25": [10.51, 0.72, 12.53], "O36": [11.48, 3.5, 1.01], "O42": [8.34, 11.15, 10.0], "O60": [7.55, 11.02, 0.88], "O68": [4.27, 9.38, 3.9], "Si73": [8.17, 0.72, 11.13], "C109": [9.83, 1.41, 11.79]}}, {"charge": "−1", "unpaired_electrons": 1, "carriers": "on or beside the defect", "lowest_of_the_charges_tried_at_fermi_levels": "above 6.26 eV and below 6.60 eV", "formation_energy_in_r2scan_ev": 9.44, "correction_included_in_hse06_ev": 0.39, "bonds_of_the_added_C": "O at 1.30, Si at 1.81, Si at 1.81 Å", "atoms_with_most_spin": [{"atom": "O25", "spin": 0.41, "from_the_added_atom_angstrom": 1.3, "bonds": "C at 1.30 Å"}, {"atom": "C109", "spin": 0.37}], "unpaired_electrons_tried_in_either_method": [1, 3], "starts": {"HSE06": 1, "r²SCAN": 23}, "largest_force_ev_per_angstrom": 0.037, "relaxed_positions_of_atoms_that_moved_over_0.15_angstrom": {"O3": [5.78, 9.26, 1.74], "O15": [11.75, 5.34, 2.97], "O25": [10.58, 0.63, 12.54], "O36": [11.44, 3.53, 1.0], "O42": [8.32, 11.16, 10.02], "O60": [7.53, 11.02, 0.84], "O68": [4.27, 9.39, 3.91], "C109": [9.83, 1.41, 11.82]}}, {"charge": "−2", "unpaired_electrons": 0, "carriers": "on or beside the defect", "lowest_of_the_charges_tried_at_fermi_levels": "above 6.60 eV", "formation_energy_in_r2scan_ev": 15.21, "correction_included_in_hse06_ev": 1.36, "bonds_of_the_added_C": "O at 1.45, Si at 1.76, Si at 1.78 Å", "unpaired_electrons_tried_in_either_method": [0, 2], "starts": {"HSE06": 1, "r²SCAN": 22}, "largest_force_ev_per_angstrom": 0.029, "relaxed_positions_of_atoms_that_moved_over_0.15_angstrom": {"O2": [4.64, 1.5, 11.19], "O3": [5.84, 9.38, 1.74], "O4": [7.09, 10.83, 3.46], "O5": [0.84, 2.86, 7.71], "O6": [8.31, 8.83, 2.48], "O7": [6.51, 3.46, 6.13], "O8": [7.51, 5.07, 12.05], "O9": [11.31, 3.0, 10.05], "O12": [1.25, 5.45, 11.69], "O14": [8.91, 7.03, 0.73], "O16": [5.9, 6.8, 11.06], "O17": [2.94, 5.64, 9.68], "O18": [7.25, 1.97, 11.02], "O19": [3.96, 5.43, 0.51], "O20": [8.33, 5.33, 6.41], "O21": [9.35, 11.12, 6.71], "O22": [0.56, 0.84, 0.06], "O23": [4.28, 6.87, 4.07], "O24": [1.66, 3.34, 2.92], "O27": [10.27, 4.13, 7.8], "O28": [2.06, 3.41, 5.43], "O30": [3.43, 3.08, 7.66], "O32": [2.01, 7.58, 8.2], "O33": [8.21, 6.44, 9.91], "O34": [1.94, 5.21, 7.25], "O35": [10.03, 9.6, 11.1], "O36": [11.49, 3.15, 1.06], "O37": [10.21, 5.28, 11.18], "O39": [6.07, 1.89, 2.93], "O40": [0.29, 8.88, 6.71], "O41": [3.05, 9.92, 10.29], "O44": [5.74, 5.55, 2.12], "O46": [3.55, 0.66, 8.7], "O47": [9.49, 8.71, 5.98], "O49": [3.99, 4.39, 3.83], "O50": [10.82, 8.37, 1.79], "O51": [5.55, 4.0, 11.22], "O52": [2.63, 8.28, 5.69], "O53": [0.37, 5.71, 9.28], "O54": [-0.21, 7.49, 11.01], "O55": [0.89, 9.5, 0.21], "O59": [6.34, 5.5, 4.61], "O60": [7.89, 11.03, 1.01], "O61": [7.48, 8.9, 10.4], "O62": [7.07, 1.05, 5.19], "O63": [10.55, 6.68, 7.12], "O65": [5.22, 1.31, 6.88], "O67": [5.53, 2.54, 9.07], "O68": [4.16, 9.37, 3.85], "O70": [9.31, 9.3, 8.57], "O71": [6.25, 7.59, 8.49], "O72": [2.69, 3.41, 11.02], "Si74": [-0.06, 5.91, 10.84], "Si76": [5.78, 2.53, 10.68], "Si80": [11.28, 8.69, 0.25], "Si84": [11.24, 2.2, 11.48], "Si86": [6.91, 7.42, 9.98], "Si87": [11.15, 2.93, 8.46], "Si88": [3.19, 1.87, 0.2], "Si90": [1.86, 8.7, 7.05], "Si91": [7.29, 10.0, 2.09], "Si92": [5.08, 5.56, 3.57], "Si97": [7.21, 0.98, 3.61], "Si98": [7.39, 4.55, 5.33], "Si100": [8.69, 5.88, 11.38], "Si101": [2.84, 3.28, 4.03], "Si102": [1.81, 6.05, 8.62], "Si103": [2.77, 5.03, 11.19], "Si105": [9.37, 7.7, 2.09], "Si106": [5.72, 5.27, 0.46], "Si107": [9.93, 5.25, 6.7], "Si108": [2.07, 3.62, 7.01], "C109": [13.71, 0.77, 11.71]}}], "notes_on_the_results": {"warnings": ["HSE06 often shares a hole between two O in silica, as at five of our six sites of Al there, where spin resonance finds it on one."]}}